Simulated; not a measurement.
{"material": "amorphous Al₀.₈Dy₀.₂O₁.₅ on GaN", "family": "amorphous insulators on GaN and silicon carbide", "design": {"channel": "GaN", "host": "Al", "guest": "Dy", "share": 0.2, "nitrogen": 0}, "what": "one periodic stack of amorphous Al₀.₈Dy₀.₂O₁.₅ and GaN(0001), with two interfaces", "formula": "Al40Dy10Ga120H18N120O84", "method": "Quenched from the melt with the learned potential PET-MAD, and partly relaxed in r²SCAN (our DFT code) with the channel's inner planes held. The barriers use this stack's line-up, HSE06 edges for the channel, and dielectric-dependent PBE0 edges for the vibrating glass. The channel is two mirrored halves, whose backs are capped with hydrogen and face each other across a gap.", "check_against_measurements": {"summary": "Barriers for holes were compared with 18 photoemission values from three groups, mostly of simple oxides on GaN. A change of insulator within one group's values was 0.63 eV off, against 1.03 eV for predicting no change, but among the metal oxides alone it was hardly better than predicting no change. Barriers for electrons failed the same check (1.6 eV off, no better than no change), and oxynitrides, the interface's own dipole and the other properties are unchecked.", "properties": {"barrier for holes": {"bar": "missed, with an error in a change of 0.63 eV, where 0.5 was allowed and predicting no change gives 1.03", "least_change_taken_as_resolved": "0.65 eV"}}, "failed": {"barrier for electrons": "an error in a change of 1.63 eV, against a bar of 0.50 and 1.60 for predicting no change"}}, "known_limit": "Against 12 measured cases on GaN and SiC, ten of this method's conduction edges were within about 0.8 eV, as often high as low. MgO's was about 3 eV too low, and that of an oxide of Al and Ti 1.5 eV too high. So a change in the barrier for electrons between insulators was no better than predicting none. Where our DFT code holds a lanthanide's 4f shell in the core, it uses pslibrary's PAW files with an added f projector. That projector was set by agreement with VASP, so a repeat in VASP isn't wholly independent.", "caveats": ["The learned potential treated Dy as Y. DFT has Dy with its 4f shell in the core, so the edges leave out any 4f levels.", "By our own rule, a cell is partly crystallised if its cations' strongest Bragg peak is over half a perfect crystal's. Glassy ones have 0.15 to 0.4 of it, and some lie between.", "The hybrid's gaps of these glasses can miss those of real films by about 2 eV either way. Silica's is 9.9 eV against a measured 8.9 (Afanas'ev and Stesmans, 2000), and MgO's barriers on GaN are 2.3 eV for holes and 0.1 for electrons, against a measured 1.2 and 2.8 (Supardan and colleagues, 2019)."], "against_photoemission": "This very pair wasn't compared. In the check's Al₂O₃ on GaN, the insulator's conduction edge over the channel's valence edge is 0.13 eV above the median of 3 series of measurements (whose values span 0.8 eV), and the barrier for holes is within 0.1 eV of the median of 2 series of measurements (whose values span 0.8 eV). This design may miss by another amount.", "quench_ps": 13.8, "partly_crystallised": false, "strongest_bragg_peak_of_the_cations": 0.189, "barriers_ev": {"electrons": 2.845, "holes": 0.821}, "r2scan_gap_at_one_k_point_ev": 1.942, "largest_force_left_ev_angstrom": 0.078, "structure_from_learned_potential": {"lattice_angstrom": [[9.567, 5.524, 0.0], [-9.567, 5.524, 0.0], [0.0, 0.0, 46.205]], "sites_fractional": [["Ga", 0.0108, 0.5036, 0.6064], ["Ga", 0.1747, 0.8355, 0.6058], ["Ga", 0.008, 0.0058, 0.604], ["Ga", 0.174, 0.3383, 0.607], ["Ga", 0.3374, 0.6707, 0.6089], ["Ga", 0.3395, 0.1689, 0.6061], ["Ga", 0.5043, 0.5032, 0.6089], ["Ga", 0.6715, 0.8308, 0.6056], ["Ga", 0.5093, 0.0103, 0.6074], ["Ga", 0.6823, 0.3364, 0.6101], ["Ga", 0.8349, 0.6674, 0.6082], ["Ga", 0.8317, 0.1631, 0.6047], ["N", 0.1743, 0.6697, 0.5924], ["N", 0.34, 0.0042, 0.5923], ["N", 0.1756, 0.1731, 0.5923], ["N", 0.3394, 0.5048, 0.5937], ["N", 0.5054, 0.8385, 0.5951], ["N", 0.5109, 0.3375, 0.5965], ["N", 0.6684, 0.6633, 0.5927], ["N", 0.8374, 0.9988, 0.5916], ["N", 0.6716, 0.172, 0.5919], ["N", 0.8416, 0.5043, 0.5941], ["N", 0.0041, 0.8343, 0.5944], ["N", 0.0033, 0.3304, 0.5938], ["Ga", 0.1679, 0.6668, 0.5507], ["Ga", 0.3344, 0.0006, 0.5506], ["Ga", 0.1682, 0.1681, 0.5503], ["Ga", 0.3345, 0.5011, 0.5514], ["Ga", 0.5002, 0.8341, 0.5517], ["Ga", 0.5026, 0.3347, 0.5522], ["Ga", 0.6667, 0.6656, 0.5509], ["Ga", 0.8333, 0.9996, 0.55], ["Ga", 0.6667, 0.1676, 0.5505], ["Ga", 0.8339, 0.5001, 0.5517], ["Ga", 1.0, 0.8324, 0.5512], ["Ga", 0.0006, 0.3329, 0.551], ["N", 0.0, 0.5, 0.5372], ["N", 0.1667, 0.8333, 0.5372], ["N", 0.0, 0.0, 0.5372], ["N", 0.1667, 0.3333, 0.5372], ["N", 0.3333, 0.6667, 0.5372], ["N", 0.3333, 0.1667, 0.5372], ["N", 0.5, 0.5, 0.5372], ["N", 0.6667, 0.8333, 0.5372], ["N", 0.5, 0.0, 0.5372], ["N", 0.6667, 0.3333, 0.5372], ["N", 0.8333, 0.6667, 0.5372], ["N", 0.8333, 0.1667, 0.5372], ["Ga", 0.0, 0.5, 0.4948], ["Ga", 0.1667, 0.8333, 0.4948], ["Ga", 0.0, 0.0, 0.4948], ["Ga", 0.1667, 0.3333, 0.4948], ["Ga", 0.3333, 0.6667, 0.4948], ["Ga", 0.3333, 0.1667, 0.4948], ["Ga", 0.5, 0.5, 0.4948], ["Ga", 0.6667, 0.8333, 0.4948], ["Ga", 0.5, 0.0, 0.4948], ["Ga", 0.6667, 0.3333, 0.4948], ["Ga", 0.8333, 0.6667, 0.4948], ["Ga", 0.8333, 0.1667, 0.4948], ["N", 0.1667, 0.6667, 0.481], ["N", 0.3333, 1.0, 0.481], ["N", 0.1667, 0.1667, 0.481], ["N", 0.3333, 0.5, 0.481], ["N", 0.5, 0.8333, 0.481], ["N", 0.5, 0.3333, 0.481], ["N", 0.6667, 0.6667, 0.481], ["N", 0.8333, 1.0, 0.481], ["N", 0.6667, 0.1667, 0.481], ["N", 0.8333, 0.5, 0.481], ["N", 0.0, 0.8333, 0.481], ["N", 1.0, 0.3333, 0.481], ["Ga", 0.1667, 0.6667, 0.4386], ["Ga", 0.3333, 1.0, 0.4386], ["Ga", 0.1667, 0.1667, 0.4386], ["Ga", 0.3333, 0.5, 0.4386], ["Ga", 0.5, 0.8333, 0.4386], ["Ga", 0.5, 0.3333, 0.4386], ["Ga", 0.6667, 0.6667, 0.4386], ["Ga", 0.8333, 1.0, 0.4386], ["Ga", 0.6667, 0.1667, 0.4386], ["Ga", 0.8333, 0.5, 0.4386], ["Ga", 0.0, 0.8333, 0.4386], ["Ga", 1.0, 0.3333, 0.4386], ["N", 0.0, 0.5, 0.4248], ["N", 0.1667, 0.8333, 0.4248], ["N", 0.0, 0.0, 0.4248], ["N", 0.1667, 0.3333, 0.4248], ["N", 0.3333, 0.6667, 0.4248], ["N", 0.3333, 0.1667, 0.4248], ["N", 0.5, 0.5, 0.4248], ["N", 0.6667, 0.8333, 0.4248], ["N", 0.5, 0.0, 0.4248], ["N", 0.6667, 0.3333, 0.4248], ["N", 0.8333, 0.6667, 0.4248], ["N", 0.8333, 0.1667, 0.4248], ["Ga", 0.0, 0.5, 0.3824], ["Ga", 0.1667, 0.8333, 0.3824], ["Ga", 0.0, 0.0, 0.3824], ["Ga", 0.1667, 0.3333, 0.3824], ["Ga", 0.3333, 0.6667, 0.3824], ["Ga", 0.3333, 0.1667, 0.3824], ["Ga", 0.5, 0.5, 0.3824], ["Ga", 0.6667, 0.8333, 0.3824], ["Ga", 0.5, 0.0, 0.3824], ["Ga", 0.6667, 0.3333, 0.3824], ["Ga", 0.8333, 0.6667, 0.3824], ["Ga", 0.8333, 0.1667, 0.3824], ["N", 0.1667, 0.6667, 0.3685], ["N", 0.3333, 1.0, 0.3685], ["N", 0.1667, 0.1667, 0.3685], ["N", 0.3333, 0.5, 0.3685], ["N", 0.5, 0.8333, 0.3685], ["N", 0.5, 0.3333, 0.3685], ["N", 0.6667, 0.6667, 0.3685], ["N", 0.8333, 1.0, 0.3685], ["N", 0.6667, 0.1667, 0.3685], ["N", 0.8333, 0.5, 0.3685], ["N", 0.0, 0.8333, 0.3685], ["N", 1.0, 0.3333, 0.3685], ["H", 0.3333, 1.0, 0.3465], ["H", 0.1667, 0.1667, 0.3465], ["H", 0.3333, 0.5, 0.3465], ["H", 0.5, 0.8333, 0.3465], ["H", 0.6667, 0.6667, 0.3465], ["H", 0.6667, 0.1667, 0.3465], ["H", 0.8333, 0.5, 0.3465], ["H", 0.0, 0.8333, 0.3465], ["H", 1.0, 0.3333, 0.3465], ["Ga", 0.0022, 0.5013, 0.0006], ["Ga", 0.1643, 0.8311, 0.0014], ["Ga", 0.0031, 0.0063, 0.0011], ["Ga", 0.169, 0.3344, 0.9998], ["Ga", 0.3362, 0.664, 0.9979], ["Ga", 0.3312, 0.1701, 0.0039], ["Ga", 0.5015, 0.4978, 0.0011], ["Ga", 0.6659, 0.8294, 0.0001], ["Ga", 0.4923, 0.9996, 0.0], ["Ga", 0.6698, 0.3384, 0.0037], ["Ga", 0.8396, 0.6684, 0.999], ["Ga", 0.8221, 0.1625, 0.9977], ["N", 0.1715, 0.6669, 0.0137], ["N", 0.3295, 0.9985, 0.0148], ["N", 0.1656, 0.1719, 0.0161], ["N", 0.3345, 0.4997, 0.014], ["N", 0.4989, 0.835, 0.0124], ["N", 0.5011, 0.3336, 0.0158], ["N", 0.6697, 0.6645, 0.0135], ["N", 0.8293, 0.0011, 0.013], ["N", 0.6612, 0.1641, 0.0137], ["N", 0.8381, 0.5024, 0.0152], ["N", 0.0014, 0.8377, 0.0143], ["N", 0.9952, 0.3278, 0.0115], ["Ga", 0.168, 0.6667, 0.0561], ["Ga", 0.333, 0.9993, 0.0569], ["Ga", 0.166, 0.1675, 0.0573], ["Ga", 0.3333, 0.5, 0.0561], ["Ga", 0.4995, 0.8332, 0.0556], ["Ga", 0.5001, 0.3338, 0.0574], ["Ga", 0.6677, 0.6663, 0.056], ["Ga", 0.8327, 0.0005, 0.0557], ["Ga", 0.6663, 0.1657, 0.0564], ["Ga", 0.8347, 0.5013, 0.0568], ["Ga", 1.0, 0.8339, 0.0563], ["Ga", 0.9992, 0.332, 0.0554], ["N", 0.0, 0.5, 0.0701], ["N", 0.1667, 0.8333, 0.0701], ["N", 0.0, 0.0, 0.0701], ["N", 0.1667, 0.3333, 0.0701], ["N", 0.3333, 0.6667, 0.0701], ["N", 0.3333, 0.1667, 0.0701], ["N", 0.5, 0.5, 0.0701], ["N", 0.6667, 0.8333, 0.0701], ["N", 0.5, 0.0, 0.0701], ["N", 0.6667, 0.3333, 0.0701], ["N", 0.8333, 0.6667, 0.0701], ["N", 0.8333, 0.1667, 0.0701], ["Ga", 0.0, 0.5, 0.1124], ["Ga", 0.1667, 0.8333, 0.1124], ["Ga", 0.0, 0.0, 0.1124], ["Ga", 0.1667, 0.3333, 0.1124], ["Ga", 0.3333, 0.6667, 0.1124], ["Ga", 0.3333, 0.1667, 0.1124], ["Ga", 0.5, 0.5, 0.1124], ["Ga", 0.6667, 0.8333, 0.1124], ["Ga", 0.5, 0.0, 0.1124], ["Ga", 0.6667, 0.3333, 0.1124], ["Ga", 0.8333, 0.6667, 0.1124], ["Ga", 0.8333, 0.1667, 0.1124], ["N", 0.1667, 0.6667, 0.1263], ["N", 0.3333, 1.0, 0.1263], ["N", 0.1667, 0.1667, 0.1263], ["N", 0.3333, 0.5, 0.1263], ["N", 0.5, 0.8333, 0.1263], ["N", 0.5, 0.3333, 0.1263], ["N", 0.6667, 0.6667, 0.1263], ["N", 0.8333, 1.0, 0.1263], ["N", 0.6667, 0.1667, 0.1263], ["N", 0.8333, 0.5, 0.1263], ["N", 0.0, 0.8333, 0.1263], ["N", 1.0, 0.3333, 0.1263], ["Ga", 0.1667, 0.6667, 0.1686], ["Ga", 0.3333, 1.0, 0.1686], ["Ga", 0.1667, 0.1667, 0.1686], ["Ga", 0.3333, 0.5, 0.1686], ["Ga", 0.5, 0.8333, 0.1686], ["Ga", 0.5, 0.3333, 0.1686], ["Ga", 0.6667, 0.6667, 0.1686], ["Ga", 0.8333, 1.0, 0.1686], ["Ga", 0.6667, 0.1667, 0.1686], ["Ga", 0.8333, 0.5, 0.1686], ["Ga", 0.0, 0.8333, 0.1686], ["Ga", 1.0, 0.3333, 0.1686], ["N", 0.0, 0.5, 0.1825], ["N", 0.1667, 0.8333, 0.1825], ["N", 0.0, 0.0, 0.1825], ["N", 0.1667, 0.3333, 0.1825], ["N", 0.3333, 0.6667, 0.1825], ["N", 0.3333, 0.1667, 0.1825], ["N", 0.5, 0.5, 0.1825], ["N", 0.6667, 0.8333, 0.1825], ["N", 0.5, 0.0, 0.1825], ["N", 0.6667, 0.3333, 0.1825], ["N", 0.8333, 0.6667, 0.1825], ["N", 0.8333, 0.1667, 0.1825], ["Ga", 0.0, 0.5, 0.2248], ["Ga", 0.1667, 0.8333, 0.2248], ["Ga", 0.0, 0.0, 0.2248], ["Ga", 0.1667, 0.3333, 0.2248], ["Ga", 0.3333, 0.6667, 0.2248], ["Ga", 0.3333, 0.1667, 0.2248], ["Ga", 0.5, 0.5, 0.2248], ["Ga", 0.6667, 0.8333, 0.2248], ["Ga", 0.5, 0.0, 0.2248], ["Ga", 0.6667, 0.3333, 0.2248], ["Ga", 0.8333, 0.6667, 0.2248], ["Ga", 0.8333, 0.1667, 0.2248], ["N", 0.1667, 0.6667, 0.2387], ["N", 0.3333, 1.0, 0.2387], ["N", 0.1667, 0.1667, 0.2387], ["N", 0.3333, 0.5, 0.2387], ["N", 0.5, 0.8333, 0.2387], ["N", 0.5, 0.3333, 0.2387], ["N", 0.6667, 0.6667, 0.2387], ["N", 0.8333, 1.0, 0.2387], ["N", 0.6667, 0.1667, 0.2387], ["N", 0.8333, 0.5, 0.2387], ["N", 0.0, 0.8333, 0.2387], ["N", 1.0, 0.3333, 0.2387], ["H", 0.3333, 1.0, 0.2608], ["H", 0.1667, 0.1667, 0.2608], ["H", 0.3333, 0.5, 0.2608], ["H", 0.5, 0.8333, 0.2608], ["H", 0.6667, 0.6667, 0.2608], ["H", 0.6667, 0.1667, 0.2608], ["H", 0.8333, 0.5, 0.2608], ["H", 0.0, 0.8333, 0.2608], ["H", 1.0, 0.3333, 0.2608], ["Dy", 0.0179, 0.2091, 0.8673], ["Al", 0.6643, 0.8994, 0.7068], ["O", 0.0442, 0.4072, 0.7288], ["Dy", 0.2166, 0.7162, 0.6802], ["O", 0.8768, 0.7424, 0.7751], ["O", 0.7759, 0.0995, 0.6426], ["Al", 0.1814, 0.1318, 0.7498], ["Al", 0.6831, 0.1551, 0.6688], ["O", 0.4479, 0.597, 0.838], ["O", 0.3724, 0.6464, 0.9592], ["O", 0.418, 0.4266, 0.7888], ["O", 0.8418, 0.2271, 0.7714], ["O", 0.1446, 0.1304, 0.6963], ["Dy", 0.9202, 0.1811, 0.7304], ["Al", 0.5387, 0.3361, 0.8347], ["O", 0.0325, 0.5201, 0.961], ["Al", 0.9043, 0.4042, 0.6671], ["Dy", 0.4822, 0.0432, 0.8113], ["O", 0.6726, 0.343, 0.9636], ["O", 0.1995, 0.0412, 0.9206], ["O", 0.5832, 0.7342, 0.6932], ["Al", 0.1893, 0.7405, 0.8229], ["Al", 0.5897, 0.8719, 0.7705], ["O", 0.6062, 0.4672, 0.7567], ["O", 0.1765, 0.8285, 0.9597], ["O", 0.9972, 0.0009, 0.7399], ["O", 0.1421, 0.0223, 0.7817], ["O", 0.3298, 0.1159, 0.8695], ["O", 0.9234, 0.8316, 0.9102], ["O", 0.6437, 0.9852, 0.8016], ["O", 0.282, 0.5672, 0.7636], ["O", 0.4819, 0.971, 0.864], ["O", 0.5005, 0.529, 0.6497], ["O", 0.0113, 0.0521, 0.6436], ["Al", 0.3186, 0.9525, 0.8667], ["O", 0.2648, 0.9258, 0.8295], ["Al", 0.3431, 0.0112, 0.66], ["O", 0.8373, 0.4675, 0.7427], ["O", 0.6266, 0.2385, 0.8377], ["O", 0.7959, 0.6468, 0.8655], ["Al", 0.5272, 0.7717, 0.8251], ["O", 0.957, 0.556, 0.69], ["Al", 0.3398, 0.5105, 0.6647], ["O", 0.0453, 0.5047, 0.6449], ["Dy", 0.4839, 0.0837, 0.7273], ["O", 0.6158, 0.8999, 0.9137], ["O", 0.7118, 0.9424, 0.7431], ["Dy", 0.9917, 0.3334, 0.9344], ["Al", 0.0005, 0.5336, 0.7264], ["O", 0.1885, 0.3472, 0.9583], ["O", 0.1596, 0.6059, 0.8475], ["O", 0.9992, 0.7081, 0.8261], ["O", 0.5129, 0.0654, 0.6461], ["O", 0.4926, 0.4638, 0.9614], ["Al", 0.6789, 0.4476, 0.7238], ["O", 0.8491, 0.9832, 0.6931], ["O", 0.3574, 0.1804, 0.7466], ["Al", 0.2184, 0.4454, 0.7347], ["Al", 0.8281, 0.1153, 0.8011], ["Al", 0.4064, 0.2522, 0.8941], ["O", 0.8823, 0.6661, 0.9615], ["O", 0.6382, 0.8434, 0.856], ["Al", 0.0396, 0.5439, 0.876], ["O", 0.7782, 0.1705, 0.9555], ["O", 0.319, 0.3159, 0.9172], ["Al", 0.599, 0.417, 0.9401], ["Al", 0.7765, 0.3458, 0.7737], ["O", 0.3297, 0.948, 0.6947], ["Al", 0.1753, 0.1751, 0.6606], ["Al", 0.9564, 0.9236, 0.7756], ["Al", 0.5958, 0.568, 0.7874], ["O", 0.4668, 0.03, 0.9586], ["O", 0.7177, 0.5847, 0.6984], ["Al", 0.5223, 0.7531, 0.9365], ["O", 0.8665, 0.4493, 0.8602], ["Al", 0.9996, 0.9658, 0.7032], ["O", 0.7411, 0.3259, 0.648], ["Al", 0.0869, 0.9362, 0.8917], ["Al", 0.2908, 0.0051, 0.9479], ["Al", 0.6198, 0.1812, 0.9451], ["Al", 0.9636, 0.6608, 0.789], ["Al", 0.6246, 0.9661, 0.8784], ["O", 0.413, 0.2136, 0.8101], ["O", 0.2903, 0.5038, 0.7002], ["O", 0.0478, 0.0266, 0.8656], ["O", 0.0028, 0.8233, 0.691], ["Dy", 0.5805, 0.6101, 0.8734], ["O", 0.911, 0.0206, 0.7975], ["O", 0.6548, 0.5095, 0.8196], ["O", 0.6174, 0.0246, 0.6969], ["O", 0.7654, 0.1453, 0.8825], ["Dy", 0.2748, 0.4804, 0.8107], ["O", 0.2165, 0.8489, 0.6444], ["Al", 0.6504, 0.6623, 0.6687], ["O", 0.217, 0.3422, 0.6473], ["O", 0.0201, 0.1621, 0.9166], ["Dy", 0.8426, 0.9543, 0.9307], ["O", 0.1715, 0.8392, 0.8858], ["O", 0.499, 0.3828, 0.868], ["O", 0.5317, 0.2464, 0.92], ["O", 0.8013, 0.6448, 0.6477], ["O", 0.8788, 0.2197, 0.832], ["O", 0.6825, 0.5483, 0.9157], ["O", 0.0124, 0.0478, 0.9629], ["O", 0.438, 0.8784, 0.7571], ["Al", 0.4664, 0.2994, 0.7737], ["Dy", 0.1865, 0.0923, 0.8268], ["Al", 0.8387, 0.9937, 0.6554], ["O", 0.3336, 0.6537, 0.6488], ["Al", 0.7788, 0.2654, 0.8544], ["O", 0.2971, 0.1503, 0.9654], ["O", 0.1759, 0.2841, 0.834], ["O", 0.5885, 0.7289, 0.7897], ["O", 0.855, 0.4814, 0.7993], ["O", 0.0551, 0.4077, 0.8923], ["Al", 0.8326, 0.5631, 0.8363], ["Al", 0.8811, 0.6596, 0.6813], ["Al", 0.2713, 0.7205, 0.7598], ["O", 0.6091, 0.2825, 0.7078], ["O", 0.7176, 0.8247, 0.6442], ["O", 0.1412, 0.7062, 0.7842], ["O", 0.1555, 0.2748, 0.7486], ["O", 0.8559, 0.2577, 0.6884], ["O", 0.5919, 0.2251, 0.7727], ["O", 0.1657, 0.6871, 0.7278], ["Al", 0.0252, 0.6649, 0.946], ["O", 0.3774, 0.7792, 0.8126], ["O", 0.6681, 0.816, 0.9607], ["Al", 0.8476, 0.6513, 0.9011], ["Al", 0.1691, 0.173, 0.9395], ["Al", 0.3603, 0.4716, 0.9392], ["O", 0.4611, 0.6064, 0.9135], ["O", 0.3033, 0.1388, 0.6465], ["O", 0.9794, 0.6047, 0.9092]]}, "structure_after_r2scan": {"lattice_angstrom": [[9.567, 5.524, 0.0], [-9.567, 5.524, 0.0], [0.0, 0.0, 46.205]], "sites_fractional": [["Ga", 0.0076, 0.502, 0.6068], ["Ga", 0.1708, 0.8328, 0.6058], ["Ga", 0.004, 0.0041, 0.6043], ["Ga", 0.1708, 0.3358, 0.6071], ["Ga", 0.3343, 0.6692, 0.6084], ["Ga", 0.3359, 0.1662, 0.6065], ["Ga", 0.5007, 0.5019, 0.609], ["Ga", 0.6682, 0.8295, 0.6058], ["Ga", 0.5059, 0.0089, 0.6077], ["Ga", 0.6786, 0.3352, 0.61], ["Ga", 0.8311, 0.6657, 0.6083], ["Ga", 0.828, 0.1618, 0.605], ["N", 0.1708, 0.6675, 0.5923], ["N", 0.3366, 0.002, 0.5924], ["N", 0.1724, 0.1709, 0.5924], ["N", 0.336, 0.5025, 0.5936], ["N", 0.5026, 0.8376, 0.595], ["N", 0.507, 0.3358, 0.5965], ["N", 0.6651, 0.6621, 0.5927], ["N", 0.8342, 0.9976, 0.5916], ["N", 0.6682, 0.1706, 0.5919], ["N", 0.8389, 0.503, 0.5941], ["N", 0.0009, 0.8331, 0.5944], ["N", 0.0006, 0.3289, 0.5939], ["Ga", 0.1674, 0.6665, 0.5508], ["Ga", 0.3341, 0.0004, 0.5508], ["Ga", 0.1679, 0.168, 0.5505], ["Ga", 0.3341, 0.5008, 0.5515], ["Ga", 0.4999, 0.8341, 0.5518], ["Ga", 0.502, 0.3344, 0.5524], ["Ga", 0.6663, 0.6655, 0.551], ["Ga", 0.833, 0.9996, 0.5502], ["Ga", 0.6662, 0.1674, 0.5506], ["Ga", 0.8337, 0.5001, 0.5518], ["Ga", 0.9996, 0.8323, 0.5514], ["Ga", 0.0003, 0.3328, 0.5513], ["N", 0.0, 0.5, 0.5372], ["N", 0.1667, 0.8333, 0.5372], ["N", 0.0, 0.0, 0.5372], ["N", 0.1667, 0.3333, 0.5372], ["N", 0.3333, 0.6667, 0.5372], ["N", 0.3333, 0.1667, 0.5372], ["N", 0.5, 0.5, 0.5372], ["N", 0.6667, 0.8333, 0.5372], ["N", 0.5, 0.0, 0.5372], ["N", 0.6667, 0.3333, 0.5372], ["N", 0.8333, 0.6667, 0.5372], ["N", 0.8333, 0.1667, 0.5372], ["Ga", 0.0, 0.5, 0.4948], ["Ga", 0.1667, 0.8333, 0.4948], ["Ga", 0.0, 0.0, 0.4948], ["Ga", 0.1667, 0.3333, 0.4948], ["Ga", 0.3333, 0.6667, 0.4948], ["Ga", 0.3333, 0.1667, 0.4948], ["Ga", 0.5, 0.5, 0.4948], ["Ga", 0.6667, 0.8333, 0.4948], ["Ga", 0.5, 0.0, 0.4948], ["Ga", 0.6667, 0.3333, 0.4948], ["Ga", 0.8333, 0.6667, 0.4948], ["Ga", 0.8333, 0.1667, 0.4948], ["N", 0.1667, 0.6667, 0.481], ["N", 0.3333, 1.0, 0.481], ["N", 0.1667, 0.1667, 0.481], ["N", 0.3333, 0.5, 0.481], ["N", 0.5, 0.8333, 0.481], ["N", 0.5, 0.3333, 0.481], ["N", 0.6667, 0.6667, 0.481], ["N", 0.8333, 1.0, 0.481], ["N", 0.6667, 0.1667, 0.481], ["N", 0.8333, 0.5, 0.481], ["N", 0.0, 0.8333, 0.481], ["N", 1.0, 0.3333, 0.481], ["Ga", 0.1667, 0.6667, 0.4386], ["Ga", 0.3333, 1.0, 0.4386], ["Ga", 0.1667, 0.1667, 0.4386], ["Ga", 0.3333, 0.5, 0.4386], ["Ga", 0.5, 0.8333, 0.4386], ["Ga", 0.5, 0.3333, 0.4386], ["Ga", 0.6667, 0.6667, 0.4386], ["Ga", 0.8333, 1.0, 0.4386], ["Ga", 0.6667, 0.1667, 0.4386], ["Ga", 0.8333, 0.5, 0.4386], ["Ga", 0.0, 0.8333, 0.4386], ["Ga", 1.0, 0.3333, 0.4386], ["N", 0.0, 0.5, 0.4248], ["N", 0.1667, 0.8333, 0.4248], ["N", 0.0, 0.0, 0.4248], ["N", 0.1667, 0.3333, 0.4248], ["N", 0.3333, 0.6667, 0.4248], ["N", 0.3333, 0.1667, 0.4248], ["N", 0.5, 0.5, 0.4248], ["N", 0.6667, 0.8333, 0.4248], ["N", 0.5, 0.0, 0.4248], ["N", 0.6667, 0.3333, 0.4248], ["N", 0.8333, 0.6667, 0.4248], ["N", 0.8333, 0.1667, 0.4248], ["Ga", 0.0, 0.5, 0.3824], ["Ga", 0.1667, 0.8333, 0.3824], ["Ga", 0.0, 0.0, 0.3824], ["Ga", 0.1667, 0.3333, 0.3824], ["Ga", 0.3333, 0.6667, 0.3824], ["Ga", 0.3333, 0.1667, 0.3824], ["Ga", 0.5, 0.5, 0.3824], ["Ga", 0.6667, 0.8333, 0.3824], ["Ga", 0.5, 0.0, 0.3824], ["Ga", 0.6667, 0.3333, 0.3824], ["Ga", 0.8333, 0.6667, 0.3824], ["Ga", 0.8333, 0.1667, 0.3824], ["N", 0.1667, 0.6667, 0.3685], ["N", 0.3333, 1.0, 0.3685], ["N", 0.1667, 0.1667, 0.3685], ["N", 0.3333, 0.5, 0.3685], ["N", 0.5, 0.8333, 0.3685], ["N", 0.5, 0.3333, 0.3685], ["N", 0.6667, 0.6667, 0.3685], ["N", 0.8333, 1.0, 0.3685], ["N", 0.6667, 0.1667, 0.3685], ["N", 0.8333, 0.5, 0.3685], ["N", 0.0, 0.8333, 0.3685], ["N", 1.0, 0.3333, 0.3685], ["H", 0.3333, 1.0, 0.3465], ["H", 0.1667, 0.1667, 0.3465], ["H", 0.3333, 0.5, 0.3465], ["H", 0.5, 0.8333, 0.3465], ["H", 0.6667, 0.6667, 0.3465], ["H", 0.6667, 0.1667, 0.3465], ["H", 0.8333, 0.5, 0.3465], ["H", 0.0, 0.8333, 0.3465], ["H", 1.0, 0.3333, 0.3465], ["Ga", 0.0, 0.5009, 0.0002], ["Ga", 0.1621, 0.83, 0.0009], ["Ga", 1.0, 0.0055, 0.0007], ["Ga", 0.1666, 0.3337, 0.9996], ["Ga", 0.334, 0.6633, 0.9981], ["Ga", 0.3281, 0.1684, 0.0035], ["Ga", 0.4988, 0.4965, 0.0009], ["Ga", 0.6635, 0.8286, 0.9998], ["Ga", 0.4898, 0.9992, 0.9996], ["Ga", 0.6675, 0.3371, 0.003], ["Ga", 0.8371, 0.6678, 0.9988], ["Ga", 0.8194, 0.1613, 0.9973], ["N", 0.1693, 0.6663, 0.0136], ["N", 0.3272, 0.9974, 0.0147], ["N", 0.1632, 0.1711, 0.0159], ["N", 0.3324, 0.4988, 0.014], ["N", 0.4969, 0.8348, 0.0124], ["N", 0.4988, 0.332, 0.0155], ["N", 0.6673, 0.6636, 0.0134], ["N", 0.8267, 0.0001, 0.013], ["N", 0.6591, 0.1633, 0.0136], ["N", 0.8357, 0.5011, 0.015], ["N", 0.9998, 0.8375, 0.0141], ["N", 0.9932, 0.3275, 0.0114], ["Ga", 0.1677, 0.6667, 0.0559], ["Ga", 0.3326, 0.9991, 0.0566], ["Ga", 0.1656, 0.1675, 0.057], ["Ga", 0.333, 0.4998, 0.056], ["Ga", 0.4993, 0.8334, 0.0554], ["Ga", 0.4999, 0.3336, 0.0571], ["Ga", 0.6674, 0.6663, 0.0558], ["Ga", 0.8323, 0.0005, 0.0555], ["Ga", 0.6659, 0.1656, 0.0561], ["Ga", 0.8344, 0.5011, 0.0566], ["Ga", 0.9999, 0.834, 0.0561], ["Ga", 0.9988, 0.3318, 0.0551], ["N", 0.0, 0.5, 0.0701], ["N", 0.1667, 0.8333, 0.0701], ["N", 0.0, 0.0, 0.0701], ["N", 0.1667, 0.3333, 0.0701], ["N", 0.3333, 0.6667, 0.0701], ["N", 0.3333, 0.1667, 0.0701], ["N", 0.5, 0.5, 0.0701], ["N", 0.6667, 0.8333, 0.0701], ["N", 0.5, 0.0, 0.0701], ["N", 0.6667, 0.3333, 0.0701], ["N", 0.8333, 0.6667, 0.0701], ["N", 0.8333, 0.1667, 0.0701], ["Ga", 0.0, 0.5, 0.1124], ["Ga", 0.1667, 0.8333, 0.1124], ["Ga", 0.0, 0.0, 0.1124], ["Ga", 0.1667, 0.3333, 0.1124], ["Ga", 0.3333, 0.6667, 0.1124], ["Ga", 0.3333, 0.1667, 0.1124], ["Ga", 0.5, 0.5, 0.1124], ["Ga", 0.6667, 0.8333, 0.1124], ["Ga", 0.5, 0.0, 0.1124], ["Ga", 0.6667, 0.3333, 0.1124], ["Ga", 0.8333, 0.6667, 0.1124], ["Ga", 0.8333, 0.1667, 0.1124], ["N", 0.1667, 0.6667, 0.1263], ["N", 0.3333, 1.0, 0.1263], ["N", 0.1667, 0.1667, 0.1263], ["N", 0.3333, 0.5, 0.1263], ["N", 0.5, 0.8333, 0.1263], ["N", 0.5, 0.3333, 0.1263], ["N", 0.6667, 0.6667, 0.1263], ["N", 0.8333, 1.0, 0.1263], ["N", 0.6667, 0.1667, 0.1263], ["N", 0.8333, 0.5, 0.1263], ["N", 0.0, 0.8333, 0.1263], ["N", 1.0, 0.3333, 0.1263], ["Ga", 0.1667, 0.6667, 0.1686], ["Ga", 0.3333, 1.0, 0.1686], ["Ga", 0.1667, 0.1667, 0.1686], ["Ga", 0.3333, 0.5, 0.1686], ["Ga", 0.5, 0.8333, 0.1686], ["Ga", 0.5, 0.3333, 0.1686], ["Ga", 0.6667, 0.6667, 0.1686], ["Ga", 0.8333, 1.0, 0.1686], ["Ga", 0.6667, 0.1667, 0.1686], ["Ga", 0.8333, 0.5, 0.1686], ["Ga", 0.0, 0.8333, 0.1686], ["Ga", 1.0, 0.3333, 0.1686], ["N", 0.0, 0.5, 0.1825], ["N", 0.1667, 0.8333, 0.1825], ["N", 0.0, 0.0, 0.1825], ["N", 0.1667, 0.3333, 0.1825], ["N", 0.3333, 0.6667, 0.1825], ["N", 0.3333, 0.1667, 0.1825], ["N", 0.5, 0.5, 0.1825], ["N", 0.6667, 0.8333, 0.1825], ["N", 0.5, 0.0, 0.1825], ["N", 0.6667, 0.3333, 0.1825], ["N", 0.8333, 0.6667, 0.1825], ["N", 0.8333, 0.1667, 0.1825], ["Ga", 0.0, 0.5, 0.2248], ["Ga", 0.1667, 0.8333, 0.2248], ["Ga", 0.0, 0.0, 0.2248], ["Ga", 0.1667, 0.3333, 0.2248], ["Ga", 0.3333, 0.6667, 0.2248], ["Ga", 0.3333, 0.1667, 0.2248], ["Ga", 0.5, 0.5, 0.2248], ["Ga", 0.6667, 0.8333, 0.2248], ["Ga", 0.5, 0.0, 0.2248], ["Ga", 0.6667, 0.3333, 0.2248], ["Ga", 0.8333, 0.6667, 0.2248], ["Ga", 0.8333, 0.1667, 0.2248], ["N", 0.1667, 0.6667, 0.2387], ["N", 0.3333, 1.0, 0.2387], ["N", 0.1667, 0.1667, 0.2387], ["N", 0.3333, 0.5, 0.2387], ["N", 0.5, 0.8333, 0.2387], ["N", 0.5, 0.3333, 0.2387], ["N", 0.6667, 0.6667, 0.2387], ["N", 0.8333, 1.0, 0.2387], ["N", 0.6667, 0.1667, 0.2387], ["N", 0.8333, 0.5, 0.2387], ["N", 0.0, 0.8333, 0.2387], ["N", 1.0, 0.3333, 0.2387], ["H", 0.3333, 1.0, 0.2608], ["H", 0.1667, 0.1667, 0.2608], ["H", 0.3333, 0.5, 0.2608], ["H", 0.5, 0.8333, 0.2608], ["H", 0.6667, 0.6667, 0.2608], ["H", 0.6667, 0.1667, 0.2608], ["H", 0.8333, 0.5, 0.2608], ["H", 0.0, 0.8333, 0.2608], ["H", 1.0, 0.3333, 0.2608], ["Dy", 0.0081, 0.2075, 0.8666], ["Al", 0.6546, 0.8975, 0.7069], ["O", 0.0305, 0.4054, 0.7294], ["Dy", 0.207, 0.7061, 0.6804], ["O", 0.8751, 0.7443, 0.7738], ["O", 0.7681, 0.0983, 0.6425], ["Al", 0.1712, 0.1318, 0.7484], ["Al", 0.6735, 0.1541, 0.6693], ["O", 0.4411, 0.5983, 0.8371], ["O", 0.3675, 0.644, 0.9595], ["O", 0.4017, 0.4194, 0.7885], ["O", 0.8299, 0.2224, 0.7721], ["O", 0.137, 0.1243, 0.6966], ["Dy", 0.9084, 0.1789, 0.7308], ["Al", 0.5264, 0.3336, 0.8342], ["O", 0.0275, 0.5189, 0.9606], ["Al", 0.896, 0.4013, 0.6674], ["Dy", 0.4702, 0.0395, 0.8113], ["O", 0.6664, 0.3386, 0.963], ["O", 0.1872, 0.0362, 0.9207], ["O", 0.5758, 0.7316, 0.6937], ["Al", 0.1797, 0.7384, 0.823], ["Al", 0.5762, 0.866, 0.7699], ["O", 0.59, 0.4613, 0.7558], ["O", 0.1716, 0.8263, 0.9593], ["O", 0.9838, 0.0025, 0.7399], ["O", 0.1334, 0.0258, 0.7809], ["O", 0.3196, 0.1157, 0.8693], ["O", 0.9093, 0.8296, 0.9096], ["O", 0.6296, 0.9752, 0.802], ["O", 0.272, 0.5662, 0.763], ["O", 0.4696, 0.9691, 0.8643], ["O", 0.4925, 0.5278, 0.6496], ["O", 0.0036, 0.0511, 0.6436], ["Al", 0.3069, 0.9521, 0.8665], ["O", 0.2531, 0.9241, 0.8295], ["Al", 0.3337, 0.0037, 0.6603], ["O", 0.8198, 0.4582, 0.7417], ["O", 0.6141, 0.2357, 0.8375], ["O", 0.7838, 0.6427, 0.865], ["Al", 0.5202, 0.7751, 0.8247], ["O", 0.9474, 0.5536, 0.6898], ["Al", 0.3309, 0.5088, 0.6644], ["O", 0.0387, 0.5013, 0.6454], ["Dy", 0.4712, 0.0775, 0.7273], ["O", 0.6046, 0.8973, 0.9141], ["O", 0.7006, 0.9416, 0.7431], ["Dy", 0.986, 0.3313, 0.9341], ["Al", 0.986, 0.5307, 0.7265], ["O", 0.1831, 0.3454, 0.9582], ["O", 0.1482, 0.6017, 0.8472], ["O", 0.9879, 0.7047, 0.8261], ["O", 0.5045, 0.0624, 0.6462], ["O", 0.4866, 0.4601, 0.9614], ["Al", 0.6623, 0.4381, 0.7231], ["O", 0.8394, 0.9837, 0.6932], ["O", 0.3463, 0.177, 0.7455], ["Al", 0.2055, 0.4461, 0.734], ["Al", 0.8138, 0.1078, 0.8014], ["Al", 0.4004, 0.2524, 0.8935], ["O", 0.8783, 0.6649, 0.9614], ["O", 0.628, 0.8443, 0.8562], ["Al", 0.0275, 0.5398, 0.8755], ["O", 0.7734, 0.1674, 0.9553], ["O", 0.3136, 0.3131, 0.9174], ["Al", 0.5909, 0.4119, 0.9397], ["Al", 0.7645, 0.3416, 0.7736], ["O", 0.3189, 0.9389, 0.6947], ["Al", 0.1681, 0.1704, 0.661], ["Al", 0.9481, 0.924, 0.7753], ["Al", 0.5776, 0.5605, 0.7868], ["O", 0.4614, 0.0285, 0.9583], ["O", 0.7035, 0.576, 0.6976], ["Al", 0.5154, 0.7497, 0.9365], ["O", 0.8547, 0.4452, 0.8597], ["Al", 0.9871, 0.9633, 0.7036], ["O", 0.7343, 0.3246, 0.6478], ["Al", 0.0748, 0.9346, 0.8916], ["Al", 0.2839, 0.0026, 0.9471], ["Al", 0.6145, 0.1775, 0.944], ["Al", 0.9553, 0.6602, 0.7891], ["Al", 0.6114, 0.964, 0.8789], ["O", 0.4013, 0.2097, 0.8097], ["O", 0.2736, 0.51, 0.699], ["O", 0.0371, 0.025, 0.8652], ["O", 0.9855, 0.8193, 0.6913], ["Dy", 0.5709, 0.6109, 0.8728], ["O", 0.9005, 0.017, 0.7979], ["O", 0.6423, 0.505, 0.8186], ["O", 0.6067, 0.0209, 0.6967], ["O", 0.7486, 0.1445, 0.8842], ["Dy", 0.265, 0.4812, 0.8105], ["O", 0.2082, 0.8421, 0.6444], ["Al", 0.6418, 0.66, 0.6689], ["O", 0.2113, 0.3384, 0.6475], ["O", 0.0153, 0.1622, 0.9161], ["Dy", 0.834, 0.9574, 0.9299], ["O", 0.1605, 0.8389, 0.8857], ["O", 0.4889, 0.3831, 0.8674], ["O", 0.5251, 0.243, 0.9193], ["O", 0.7941, 0.643, 0.6474], ["O", 0.8591, 0.2082, 0.833], ["O", 0.6736, 0.5437, 0.9156], ["O", 0.0039, 0.0482, 0.9627], ["O", 0.4259, 0.8742, 0.7565], ["Al", 0.453, 0.2938, 0.7731], ["Dy", 0.1759, 0.0923, 0.8261], ["Al", 0.8305, 0.9927, 0.6556], ["O", 0.3275, 0.6516, 0.6479], ["Al", 0.7635, 0.2606, 0.8551], ["O", 0.2899, 0.1463, 0.9652], ["O", 0.1646, 0.284, 0.8337], ["O", 0.5754, 0.7232, 0.7888], ["O", 0.8452, 0.4797, 0.7985], ["O", 0.043, 0.404, 0.8919], ["Al", 0.8206, 0.5591, 0.8357], ["Al", 0.8693, 0.6547, 0.6814], ["Al", 0.2587, 0.7176, 0.7594], ["O", 0.5949, 0.2743, 0.7062], ["O", 0.7103, 0.8233, 0.6444], ["O", 0.1321, 0.7042, 0.7844], ["O", 0.1457, 0.2747, 0.7465], ["O", 0.8462, 0.2551, 0.6886], ["O", 0.5797, 0.22, 0.7722], ["O", 0.1513, 0.6837, 0.7279], ["Al", 0.0191, 0.6628, 0.9454], ["O", 0.3677, 0.7799, 0.813], ["O", 0.6632, 0.8159, 0.9605], ["Al", 0.8365, 0.649, 0.9006], ["Al", 0.1619, 0.1705, 0.9393], ["Al", 0.3548, 0.4687, 0.9392], ["O", 0.4536, 0.6034, 0.9135], ["O", 0.2939, 0.1317, 0.6465], ["O", 0.9694, 0.6033, 0.9087]]}, "definitions": "The barrier for holes is the channel's valence edge less the insulator's, and that for electrons is the insulator's conduction edge less the channel's. By our own rule, the glass's valence edge passes over one filled level for every 20 anions, which in oxides usually puts it 0.2 to 0.7 eV under the highest, and with nitrogen can put it further. Its conduction edge passes over up to as many empty levels that are spread over fewer than ten atoms.", "run_times": ["r²SCAN and HSE06 on the channel's crystal in our DFT code (4 atoms): 11 s on 16 vCPUs (Intel Xeon).", "melt, quench and vibrations of the glass with PET-MAD, 6 runs (115 atoms): 1,027 to 2,901 s each on 4 vCPUs (AMD EPYC, Intel Xeon).", "r²SCAN relaxation of the glass in our DFT code, 6 runs (115 atoms): 144 to 357 s each on 16 vCPUs (AMD EPYC, Intel Xeon).", "levels of the glass in our DFT code, once with HSE06 and twice with dielectric-dependent PBE0, 6 runs (115 atoms): 161 to 325 s each on 16 vCPUs (AMD EPYC, Intel Xeon).", "melt and quench of the insulator on the channel with PET-MAD, 10 runs (302 atoms): 867 to 1,705 s each on 16 vCPUs (AMD EPYC, Intel Xeon).", "r²SCAN relaxation of the stack in our DFT code, 10 runs (392 atoms): 361 to 684 s each on 16 vCPUs (AMD EPYC, Intel Xeon)."]}